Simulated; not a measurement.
{"series": "HfO2 with n Ce on cation sites, in a cell of 32 formula units, as a (001) film at +2% strain", "what_changes": "the number n", "about": "These values are gathered from the members' own records, and the series may have further members that aren't given here. A pair of members is compared in the methods that have both. The methods disagree on it if two put it in opposite orders, each by more than any stated margin, and it's otherwise too close to tell if one is within that margin. Signs are counted likewise. A percentage is null where the mean size is within the margin. Agreement between methods doesn't show that they're right.", "quantities": [{"quantity": "the monoclinic (P2₁/c) phase's energy over that of the polar phase in the film's named orientation, in meV per formula unit", "methods_and_checks": ["DFT, from structures that the learned potential PET-MAD proposed. Each semilocal functional has its own relaxations, and any other method is a single point on those of r²SCAN+rVV10. A film is a bulk cell, strained from its own composition's stress-free polar phase. This phase takes its lowest orientation on that plane in r²SCAN+rVV10, while the polar one that it's set against isn't turned. The other methods mostly keep that orientation, which needn't be their lowest. The nearest checks against measurements follow, for r²SCAN+rVV10. The tetragonal phase's energy over the monoclinic's at 0 K, against the heats of that change in hot HfO2 and ZrO2: 28% too high on 2 values (mark 30%); the change is 98% off. This missed our marks. Whether the dopants with which one lab found a high remanent polarisation (Y, La, Sr, Ba, Nd, Sm and Er) favour polar over monoclinic HfO2, at 6.25%, more than those with a low one (Al, Ga, In, Mg, Co and Ni): 42 of 42 pairs go the right way. This met our marks. The order within either group wasn't tested. Which way HfO2's phases move with more Y, Sr, Ba, Mg or Ce, against experiment: 5 of 6 go the right way. This met our marks. The wrong one is Mg's."], "members": [{"member": "n = 0 (Hf32O64)", "r²SCAN+rVV10": -77.5, "r²SCAN": -95.2, "PBEsol": -92.9, "LDA": -82.9, "HSE06": -94.9, "RPA@r²SCAN": -79.7}, {"member": "n = 2 (Hf30Ce2O64)", "r²SCAN+rVV10": -60.7, "r²SCAN": -78.8, "PBEsol": -77.6, "LDA": -66.4, "HSE06": -83.2}, {"member": "n = 4 (Hf28Ce4O64)", "r²SCAN+rVV10": -47.4, "r²SCAN": -65.1, "PBEsol": -64.7, "LDA": -52.2, "HSE06": -72.8}], "agreement": {"margin": 2.0, "all methods": {"on_each_member's_sign": {"agree": 3, "disagree": 0}, "on_each_pair's_order": {"agree": 3, "disagree": 0}}, "r²SCAN against r²SCAN+rVV10": {"on_each_member's_sign": {"agree": 3, "disagree": 0}, "on_each_pair's_order": {"agree": 3, "disagree": 0}, "mean_difference": -17.8, "mean_absolute_difference_as_percent_of_the_mean_size": 28.8, "mean_absolute_difference_in_changes_between_members_as_percent_of_their_mean_size": 1.3}, "PBEsol against r²SCAN+rVV10": {"on_each_member's_sign": {"agree": 3, "disagree": 0}, "on_each_pair's_order": {"agree": 3, "disagree": 0}, "mean_difference": -16.5, "mean_absolute_difference_as_percent_of_the_mean_size": 26.7, "mean_absolute_difference_in_changes_between_members_as_percent_of_their_mean_size": 6.3}, "LDA against r²SCAN+rVV10": {"on_each_member's_sign": {"agree": 3, "disagree": 0}, "on_each_pair's_order": {"agree": 3, "disagree": 0}, "mean_difference": -5.3, "mean_absolute_difference_as_percent_of_the_mean_size": 8.6, "mean_absolute_difference_in_changes_between_members_as_percent_of_their_mean_size": 3.0}, "HSE06 against r²SCAN+rVV10": {"on_each_member's_sign": {"agree": 3, "disagree": 0}, "on_each_pair's_order": {"agree": 3, "disagree": 0}, "mean_difference": -21.8, "mean_absolute_difference_as_percent_of_the_mean_size": 35.2, "mean_absolute_difference_in_changes_between_members_as_percent_of_their_mean_size": 26.6}}}, {"quantity": "the tetragonal (P4₂/nmc) phase's energy over that of the polar phase in the film's named orientation, in meV per formula unit", "methods_and_checks": ["DFT, from structures that the learned potential PET-MAD proposed. Each semilocal functional has its own relaxations, and any other method is a single point on those of r²SCAN+rVV10. A film is a bulk cell, strained from its own composition's stress-free polar phase. This phase takes its lowest orientation on that plane in r²SCAN+rVV10, while the polar one that it's set against isn't turned. The other methods mostly keep that orientation, which needn't be their lowest. The nearest checks against measurements follow, for r²SCAN+rVV10. The tetragonal phase's energy over the monoclinic's at 0 K, against the heats of that change in hot HfO2 and ZrO2: 28% too high on 2 values (mark 30%); the change is 98% off. This missed our marks. Whether the dopants with which one lab found a high remanent polarisation (Y, La, Sr, Ba, Nd, Sm and Er) favour polar over monoclinic HfO2, at 6.25%, more than those with a low one (Al, Ga, In, Mg, Co and Ni): 42 of 42 pairs go the right way. This met our marks. The order within either group wasn't tested. Which way HfO2's phases move with more Y, Sr, Ba, Mg or Ce, against experiment: 5 of 6 go the right way. This met our marks. The wrong one is Mg's."], "members": [{"member": "n = 0 (Hf32O64)", "note": "No value, as the tetragonal phase distorted past our own limits for counting it as that phase."}, {"member": "n = 2 (Hf30Ce2O64)", "note": "Its own record lists a doubt. The cell that is listed as tetragonal is so only on average. It has distorted with the cell's own period, and only 0% of the Hf and Zr that could have eight bonds keep them. An undistorted tetragonal phase would lie higher. In r²SCAN, the tetragonal phase distorted past our own limits for counting it as that phase. In PBEsol, the tetragonal phase distorted past our own limits for counting it as that phase. In LDA, the tetragonal phase distorted past our own limits for counting it as that phase.", "r²SCAN+rVV10": 0.0, "HSE06": -21.4}, {"member": "n = 4 (Hf28Ce4O64)", "note": "Its own record lists a doubt. The cell that is listed as tetragonal is so only on average. It has distorted with the cell's own period, and only 0% of the Hf and Zr that could have eight bonds keep them. An undistorted tetragonal phase would lie higher.", "r²SCAN+rVV10": 6.8, "r²SCAN": -9.6, "PBEsol": -11.9, "LDA": 2.6, "HSE06": -15.6}], "agreement": {"margin": 2.0, "all methods": {"on_each_member's_sign": {"agree": 0, "disagree": 1, "too_close_to_tell": 1}, "on_each_pair's_order": {"agree": 1, "disagree": 0}}, "HSE06 against r²SCAN+rVV10": {"on_each_member's_sign": {"agree": 0, "disagree": 1, "too_close_to_tell": 1}, "on_each_pair's_order": {"agree": 1, "disagree": 0}, "mean_difference": -21.9, "mean_absolute_difference_as_percent_of_the_mean_size": 644.1, "mean_absolute_difference_in_changes_between_members_as_percent_of_their_mean_size": 14.7}}}, {"quantity": "the best-oriented polar phase's energy over that of the polar phase in the film's named orientation, in meV per formula unit", "methods_and_checks": ["DFT, from structures that the learned potential PET-MAD proposed. Each semilocal functional has its own relaxations, and any other method is a single point on those of r²SCAN+rVV10. A film is a bulk cell, strained from its own composition's stress-free polar phase. This phase takes its lowest orientation on that plane in r²SCAN+rVV10, while the polar one that it's set against isn't turned. The other methods mostly keep that orientation, which needn't be their lowest. The nearest checks against measurements follow, for r²SCAN+rVV10. The tetragonal phase's energy over the monoclinic's at 0 K, against the heats of that change in hot HfO2 and ZrO2: 28% too high on 2 values (mark 30%); the change is 98% off. This missed our marks. Whether the dopants with which one lab found a high remanent polarisation (Y, La, Sr, Ba, Nd, Sm and Er) favour polar over monoclinic HfO2, at 6.25%, more than those with a low one (Al, Ga, In, Mg, Co and Ni): 42 of 42 pairs go the right way. This met our marks. The order within either group wasn't tested. Which way HfO2's phases move with more Y, Sr, Ba, Mg or Ce, against experiment: 5 of 6 go the right way. This met our marks. The wrong one is Mg's."], "members": [{"member": "n = 0 (Hf32O64)", "r²SCAN+rVV10": -13.2, "r²SCAN": -13.3, "PBEsol": -11.8, "LDA": -11.4, "HSE06": -10.2, "RPA@r²SCAN": -13.4}, {"member": "n = 2 (Hf30Ce2O64)", "r²SCAN+rVV10": -13.0, "r²SCAN": -13.2, "PBEsol": -11.8, "LDA": -11.4, "HSE06": -10.7}, {"member": "n = 4 (Hf28Ce4O64)", "r²SCAN+rVV10": -13.7, "r²SCAN": -14.0, "PBEsol": -12.6, "LDA": -12.4, "HSE06": -11.5}], "agreement": {"margin": 2.0, "all methods": {"on_each_member's_sign": {"agree": 3, "disagree": 0}, "on_each_pair's_order": {"agree": 0, "disagree": 0, "too_close_to_tell": 3}}, "r²SCAN against r²SCAN+rVV10": {"on_each_member's_sign": {"agree": 3, "disagree": 0}, "on_each_pair's_order": {"agree": 0, "disagree": 0, "too_close_to_tell": 3}, "mean_difference": -0.2, "mean_absolute_difference_as_percent_of_the_mean_size": 1.5, "mean_absolute_difference_in_changes_between_members_as_percent_of_their_mean_size": null}, "PBEsol against r²SCAN+rVV10": {"on_each_member's_sign": {"agree": 3, "disagree": 0}, "on_each_pair's_order": {"agree": 0, "disagree": 0, "too_close_to_tell": 3}, "mean_difference": 1.23, "mean_absolute_difference_as_percent_of_the_mean_size": 9.3, "mean_absolute_difference_in_changes_between_members_as_percent_of_their_mean_size": null}, "LDA against r²SCAN+rVV10": {"on_each_member's_sign": {"agree": 3, "disagree": 0}, "on_each_pair's_order": {"agree": 0, "disagree": 0, "too_close_to_tell": 3}, "mean_difference": 1.57, "mean_absolute_difference_as_percent_of_the_mean_size": 11.8, "mean_absolute_difference_in_changes_between_members_as_percent_of_their_mean_size": null}, "HSE06 against r²SCAN+rVV10": {"on_each_member's_sign": {"agree": 3, "disagree": 0}, "on_each_pair's_order": {"agree": 0, "disagree": 0, "too_close_to_tell": 3}, "mean_difference": 2.5, "mean_absolute_difference_as_percent_of_the_mean_size": 18.8, "mean_absolute_difference_in_changes_between_members_as_percent_of_their_mean_size": null}}}, {"quantity": "the polar phase's gap, in eV", "methods_and_checks": ["DFT, from structures that the learned potential PET-MAD proposed. Each semilocal functional has its own relaxations, and any other method is a single point on those of r²SCAN+rVV10. A film is a bulk cell, strained from its own composition's stress-free polar phase. The gap counts a defect's level. The nearest checks against measurements follow. The HSE06 gap, against a film of Hf0.5Zr0.5O2: 6% too high on 1 value (mark 10%). This met our marks."], "members": [{"member": "n = 0 (Hf32O64)", "r²SCAN+rVV10": 4.97, "r²SCAN": 5.01, "PBEsol": 4.39, "LDA": 4.36, "HSE06": 6.14, "G₀W₀@r²SCAN": 6.44}, {"member": "n = 2 (Hf30Ce2O64)", "r²SCAN+rVV10": 2.27, "r²SCAN": 2.24, "PBEsol": 2.0, "LDA": 2.05, "HSE06": 3.87}, {"member": "n = 4 (Hf28Ce4O64)", "r²SCAN+rVV10": 2.19, "r²SCAN": 2.16, "PBEsol": 1.92, "LDA": 1.97, "HSE06": 3.74}], "agreement": {"margin": 0.03, "all methods": {"on_each_member's_sign": {"agree": 3, "disagree": 0}, "on_each_pair's_order": {"agree": 3, "disagree": 0}}, "r²SCAN against r²SCAN+rVV10": {"on_each_member's_sign": {"agree": 3, "disagree": 0}, "on_each_pair's_order": {"agree": 3, "disagree": 0}, "mean_difference": -0.00667, "mean_absolute_difference_as_percent_of_the_mean_size": 1.1, "mean_absolute_difference_in_changes_between_members_as_percent_of_their_mean_size": 2.5}, "PBEsol against r²SCAN+rVV10": {"on_each_member's_sign": {"agree": 3, "disagree": 0}, "on_each_pair's_order": {"agree": 3, "disagree": 0}, "mean_difference": -0.373, "mean_absolute_difference_as_percent_of_the_mean_size": 11.9, "mean_absolute_difference_in_changes_between_members_as_percent_of_their_mean_size": 11.2}, "LDA against r²SCAN+rVV10": {"on_each_member's_sign": {"agree": 3, "disagree": 0}, "on_each_pair's_order": {"agree": 3, "disagree": 0}, "mean_difference": -0.35, "mean_absolute_difference_as_percent_of_the_mean_size": 11.1, "mean_absolute_difference_in_changes_between_members_as_percent_of_their_mean_size": 14.0}, "HSE06 against r²SCAN+rVV10": {"on_each_member's_sign": {"agree": 3, "disagree": 0}, "on_each_pair's_order": {"agree": 3, "disagree": 0}, "mean_difference": 1.44, "mean_absolute_difference_as_percent_of_the_mean_size": 45.8, "mean_absolute_difference_in_changes_between_members_as_percent_of_their_mean_size": 15.5}}}, {"quantity": "the barrier to uniform reversal across the cation planes, in meV per formula unit", "methods_and_checks": ["DFT, from structures that the learned potential PET-MAD proposed. Each semilocal functional has its own relaxations, and any other method is a single point on those of r²SCAN+rVV10. A film is a bulk cell, strained from its own composition's stress-free polar phase. A barrier is its top over the starting state, so it leaves out the larger climb from any lower structure on the way. Barriers have no measured values. The nearest checks against measurements follow, for r²SCAN+rVV10. The steepest slope of a uniform reversal's energy against its polarisation, on the route where it's least, against the coercive fields along c of (111) HfO2 films with Ce, Y or Zr: 7.7 times as large on 5 values (mark 50%). This missed our marks. Films switch by nuclei and moving walls."], "members": [{"member": "n = 0 (Hf32O64)", "r²SCAN+rVV10": 169.7, "r²SCAN": 190.6, "PBEsol": 171.2, "LDA": 158.1, "HSE06": 208.5, "RPA@r²SCAN": 174.3}, {"member": "n = 2 (Hf30Ce2O64)", "r²SCAN+rVV10": 168.6, "r²SCAN": 188.8, "PBEsol": 169.6, "LDA": 157.7, "HSE06": 206.5}, {"member": "n = 4 (Hf28Ce4O64)", "r²SCAN+rVV10": 166.5, "r²SCAN": 186.6, "PBEsol": 167.8, "LDA": 156.8, "HSE06": 204.8}], "agreement": {"margin": 2.0, "all methods": {"on_each_member's_sign": {"agree": 3, "disagree": 0}, "on_each_pair's_order": {"agree": 0, "disagree": 0, "too_close_to_tell": 3}}, "r²SCAN against r²SCAN+rVV10": {"on_each_member's_sign": {"agree": 3, "disagree": 0}, "on_each_pair's_order": {"agree": 2, "disagree": 0, "too_close_to_tell": 1}, "mean_difference": 20.4, "mean_absolute_difference_as_percent_of_the_mean_size": 12.1, "mean_absolute_difference_in_changes_between_members_as_percent_of_their_mean_size": 25.0}, "PBEsol against r²SCAN+rVV10": {"on_each_member's_sign": {"agree": 3, "disagree": 0}, "on_each_pair's_order": {"agree": 1, "disagree": 0, "too_close_to_tell": 2}, "mean_difference": 1.27, "mean_absolute_difference_as_percent_of_the_mean_size": 0.8, "mean_absolute_difference_in_changes_between_members_as_percent_of_their_mean_size": 15.6}, "LDA against r²SCAN+rVV10": {"on_each_member's_sign": {"agree": 3, "disagree": 0}, "on_each_pair's_order": {"agree": 0, "disagree": 0, "too_close_to_tell": 3}, "mean_difference": -10.7, "mean_absolute_difference_as_percent_of_the_mean_size": 6.4, "mean_absolute_difference_in_changes_between_members_as_percent_of_their_mean_size": 59.4}, "HSE06 against r²SCAN+rVV10": {"on_each_member's_sign": {"agree": 3, "disagree": 0}, "on_each_pair's_order": {"agree": 1, "disagree": 0, "too_close_to_tell": 2}, "mean_difference": 38.3, "mean_absolute_difference_as_percent_of_the_mean_size": 22.8, "mean_absolute_difference_in_changes_between_members_as_percent_of_their_mean_size": 28.1}}}, {"quantity": "the barrier on the lowest free path found, in meV per formula unit", "methods_and_checks": ["DFT, from structures that the learned potential PET-MAD proposed. Each semilocal functional has its own relaxations, and any other method is a single point on those of r²SCAN+rVV10. A film is a bulk cell, strained from its own composition's stress-free polar phase. A barrier is its top over the starting state, so it leaves out the larger climb from any lower structure on the way. On a free path the rows of atoms needn't reverse in step, so its barrier depends on the cell's size. The main method is r²SCAN+rVV10. The other methods have only the saddle that is highest in the main one. Barriers have no measured values. The nearest checks against measurements follow, for r²SCAN+rVV10. The steepest slope of a uniform reversal's energy against its polarisation, on the route where it's least, against the coercive fields along c of (111) HfO2 films with Ce, Y or Zr: 7.7 times as large on 5 values (mark 50%). This missed our marks. Films switch by nuclei and moving walls."], "members": [{"member": "n = 0 (Hf32O64)", "note": "Its rows are in step at its top. Its own record lists a doubt. In PET-MAD the free path passes through a structure 68 meV per formula unit below both polar states. The barrier that is given counts from the start, and the climb out of that structure is larger. On the free path HSE06 has only a point at the r²SCAN+rVV10 top, and is much lower there. Its own top may lie elsewhere on that path and be higher.", "r²SCAN+rVV10": 30.8, "r²SCAN": 17.7, "PBEsol": 26.7, "LDA": 43.5, "HSE06": 16.4}, {"member": "n = 2 (Hf30Ce2O64)", "note": "Its rows are in step at its top. Its own record lists a doubt. In PET-MAD the free path passes through a structure 75 meV per formula unit below both polar states. The barrier that is given counts from the start, and the climb out of that structure is larger. On the free path HSE06 has only a point at the r²SCAN+rVV10 top, and is much lower there. Its own top may lie elsewhere on that path and be higher.", "r²SCAN+rVV10": 17.7, "r²SCAN": 10.6, "PBEsol": 15.1, "LDA": 22.7, "HSE06": 10.1}, {"member": "n = 4 (Hf28Ce4O64)", "note": "Its own record lists a doubt. In PET-MAD the free path passes through a structure 62 meV per formula unit below both polar states. The barrier that is given counts from the start, and the climb out of that structure is larger. On the free path HSE06 has only a point at the r²SCAN+rVV10 top, and is much lower there. Its own top may lie elsewhere on that path and be higher.", "r²SCAN+rVV10": 17.2, "r²SCAN": 10.4, "PBEsol": 14.7, "LDA": 22.5, "HSE06": 8.6}], "agreement": {"margin": 2.0, "all methods": {"on_each_member's_sign": {"agree": 3, "disagree": 0}, "on_each_pair's_order": {"agree": 2, "disagree": 0, "too_close_to_tell": 1}}, "r²SCAN against r²SCAN+rVV10": {"on_each_member's_sign": {"agree": 3, "disagree": 0}, "on_each_pair's_order": {"agree": 2, "disagree": 0, "too_close_to_tell": 1}, "mean_difference": -9.0, "mean_absolute_difference_as_percent_of_the_mean_size": 41.1, "mean_absolute_difference_in_changes_between_members_as_percent_of_their_mean_size": 46.3}, "PBEsol against r²SCAN+rVV10": {"on_each_member's_sign": {"agree": 3, "disagree": 0}, "on_each_pair's_order": {"agree": 2, "disagree": 0, "too_close_to_tell": 1}, "mean_difference": -3.07, "mean_absolute_difference_as_percent_of_the_mean_size": 14.0, "mean_absolute_difference_in_changes_between_members_as_percent_of_their_mean_size": 11.8}, "LDA against r²SCAN+rVV10": {"on_each_member's_sign": {"agree": 3, "disagree": 0}, "on_each_pair's_order": {"agree": 2, "disagree": 0, "too_close_to_tell": 1}, "mean_difference": 7.67, "mean_absolute_difference_as_percent_of_the_mean_size": 35.0, "mean_absolute_difference_in_changes_between_members_as_percent_of_their_mean_size": 56.6}, "HSE06 against r²SCAN+rVV10": {"on_each_member's_sign": {"agree": 3, "disagree": 0}, "on_each_pair's_order": {"agree": 2, "disagree": 0, "too_close_to_tell": 1}, "mean_difference": -10.2, "mean_absolute_difference_as_percent_of_the_mean_size": 46.6, "mean_absolute_difference_in_changes_between_members_as_percent_of_their_mean_size": 50.0}}}, {"quantity": "the polarisation that reverses by the tetragonal structure, in μC/cm²", "methods_and_checks": ["DFT, from structures that the learned potential PET-MAD proposed. Each semilocal functional has its own relaxations, and any other method is a single point on those of r²SCAN+rVV10. A film is a bulk cell, strained from its own composition's stress-free polar phase. The nearest checks against measurements follow, for r²SCAN+rVV10. The polarisation by the tetragonal route, against spontaneous ones inferred from Y-doped HfO2 films: 12% off on 3 values (mark 20%). This met our marks. That polarisation, against √3 times the remanent one of (111) HfO2 films with Ce, Y or Zr: 2.1 times as large on 5 values (mark 20%); the changes are 46% off; 2 of 2 go the right way. This missed our marks. A remanent value counts only the part of a film that is polar and switches."], "members": [{"member": "n = 0 (Hf32O64)", "r²SCAN+rVV10": 46.4, "r²SCAN": 43.9, "PBEsol": 47.1, "LDA": 50.6}, {"member": "n = 2 (Hf30Ce2O64)", "r²SCAN+rVV10": 44.5, "r²SCAN": 41.4, "PBEsol": 44.8, "LDA": 48.1}, {"member": "n = 4 (Hf28Ce4O64)", "r²SCAN+rVV10": 42.0, "r²SCAN": 38.8, "PBEsol": 42.2, "LDA": 45.6}], "agreement": {"margin": 0.3, "all methods": {"on_each_member's_sign": {"agree": 3, "disagree": 0}, "on_each_pair's_order": {"agree": 3, "disagree": 0}}, "r²SCAN against r²SCAN+rVV10": {"on_each_member's_sign": {"agree": 3, "disagree": 0}, "on_each_pair's_order": {"agree": 3, "disagree": 0}, "mean_difference": -2.93, "mean_absolute_difference_as_percent_of_the_mean_size": 6.6, "mean_absolute_difference_in_changes_between_members_as_percent_of_their_mean_size": 15.9}, "PBEsol against r²SCAN+rVV10": {"on_each_member's_sign": {"agree": 3, "disagree": 0}, "on_each_pair's_order": {"agree": 3, "disagree": 0}, "mean_difference": 0.4, "mean_absolute_difference_as_percent_of_the_mean_size": 0.9, "mean_absolute_difference_in_changes_between_members_as_percent_of_their_mean_size": 11.4}, "LDA against r²SCAN+rVV10": {"on_each_member's_sign": {"agree": 3, "disagree": 0}, "on_each_pair's_order": {"agree": 3, "disagree": 0}, "mean_difference": 3.8, "mean_absolute_difference_as_percent_of_the_mean_size": 8.6, "mean_absolute_difference_in_changes_between_members_as_percent_of_their_mean_size": 13.6}}}, {"quantity": "the polarisation that reverses across the cation planes, in μC/cm²", "methods_and_checks": ["DFT, from structures that the learned potential PET-MAD proposed. Each semilocal functional has its own relaxations, and any other method is a single point on those of r²SCAN+rVV10. A film is a bulk cell, strained from its own composition's stress-free polar phase. The nearest checks against measurements follow, for r²SCAN+rVV10. The polarisation by the tetragonal route, against spontaneous ones inferred from Y-doped HfO2 films: 12% off on 3 values (mark 20%). This met our marks. That polarisation, against √3 times the remanent one of (111) HfO2 films with Ce, Y or Zr: 2.1 times as large on 5 values (mark 20%); the changes are 46% off; 2 of 2 go the right way. This missed our marks. A remanent value counts only the part of a film that is polar and switches."], "members": [{"member": "n = 0 (Hf32O64)", "r²SCAN+rVV10": 70.9, "r²SCAN": 72.8, "PBEsol": 70.3, "LDA": 68.8}, {"member": "n = 2 (Hf30Ce2O64)", "r²SCAN+rVV10": 71.8, "r²SCAN": 74.3, "PBEsol": 71.7, "LDA": 70.3}, {"member": "n = 4 (Hf28Ce4O64)", "r²SCAN+rVV10": 73.5, "r²SCAN": 76.0, "PBEsol": 73.4, "LDA": 72.0}], "agreement": {"margin": 0.3, "all methods": {"on_each_member's_sign": {"agree": 3, "disagree": 0}, "on_each_pair's_order": {"agree": 3, "disagree": 0}}, "r²SCAN against r²SCAN+rVV10": {"on_each_member's_sign": {"agree": 3, "disagree": 0}, "on_each_pair's_order": {"agree": 3, "disagree": 0}, "mean_difference": 2.3, "mean_absolute_difference_as_percent_of_the_mean_size": 3.2, "mean_absolute_difference_in_changes_between_members_as_percent_of_their_mean_size": 23.1}, "PBEsol against r²SCAN+rVV10": {"on_each_member's_sign": {"agree": 3, "disagree": 0}, "on_each_pair's_order": {"agree": 3, "disagree": 0}, "mean_difference": -0.267, "mean_absolute_difference_as_percent_of_the_mean_size": 0.4, "mean_absolute_difference_in_changes_between_members_as_percent_of_their_mean_size": 19.2}, "LDA against r²SCAN+rVV10": {"on_each_member's_sign": {"agree": 3, "disagree": 0}, "on_each_pair's_order": {"agree": 3, "disagree": 0}, "mean_difference": -1.7, "mean_absolute_difference_as_percent_of_the_mean_size": 2.4, "mean_absolute_difference_in_changes_between_members_as_percent_of_their_mean_size": 23.1}}}]}